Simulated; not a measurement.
{"formula": "Cs2Li2GeO4", "space_group": "P-1", "property": "elastic stiffness", "method": {"name": "r²SCAN, from the stresses under strains of about 1% with the atoms relaxed, at 0 K", "program": "dft", "known_error": "In our tests of r²SCAN on semiconductors and insulators without moments, the bulk modulus was typically 6% from the measured one (167 crystals), and the shear modulus 4%, mostly too high (57)."}, "notes": ["The constants are the independent ones, in Voigt's notation, with x along a and y in the plane of a and b.", "The first three moduli are a polycrystal's, as Hill's means of Reuss's and Voigt's bounds, and they give the sound speeds and the Debye temperature. The hydrostatic bulk modulus is a single crystal's, in the limit of zero pressure. The minimum conductivity is Cahill's estimate of what vibrations alone would carry in the same solid fully disordered, at high temperature, and isn't the crystal's.", "An elastically stable crystal can still have unstable vibrations.", "The remaining notes are on the crystal's structure and ground state.", "The gap in r²SCAN is typically 20 to 30% too narrow, by our tests."], "structure": {"cell": {"a": 5.678, "b": 5.825, "c": 9.434, "alpha": 84.25, "beta": 76.22, "gamma": 86.99}, "sites": [["Cs", "2i", 0.0174, 0.1487, 0.2875], ["Cs", "2i", 0.2859, 0.7306, 0.016], ["Li", "2i", 0.1946, 0.5866, 0.4215], ["Li", "2i", 0.4322, 0.1835, 0.4397], ["Ge", "2i", 0.3615, 0.3182, 0.7054], ["O", "2i", 0.1426, 0.3599, 0.5958], ["O", "2i", 0.2353, 0.2006, 0.8826], ["O", "2i", 0.4063, 0.8608, 0.3988], ["O", "2i", 0.4811, 0.4291, 0.2902]], "relaxed_in": "r²SCAN", "starting_structure": "a measured one from the Crystallography Open Database"}, "values": {"bulk_modulus_GPa": 39.8, "shear_modulus_GPa": 20.2, "young_modulus_GPa": 51.7, "poisson_ratio": 0.28, "elastically_stable": true, "elastic_constants_GPa": {"C11": 95.4, "C12": 24.0, "C13": 32.3, "C22": 86.7, "C23": 27.7, "C33": 41.1, "C44": 22.6, "C55": 21.6, "C66": 21.4, "C14": -1.8, "C15": 4.6, "C16": -1.3, "C24": -2.5, "C25": -1.1, "C26": -1.8, "C34": 3.4, "C35": 6.2, "C36": -3.9, "C45": -2.4, "C46": -0.3, "C56": -5.2}, "density_g_per_cm3": 4.59, "hydrostatic_bulk_modulus_GPa": 36.2, "bulk_modulus_bounds_GPa": [36.2, 43.5], "shear_modulus_bounds_GPa": [17.9, 22.4], "universal_anisotropy_index": 1.5, "bulk_over_shear_modulus": 1.98, "young_moduli_along_x_y_z_GPa": [68.9, 65.3, 22.9], "linear_compressibilities_along_x_y_z_per_TPa": [2.64, 3.98, 21.0], "longitudinal_sound_speed_km_per_s": 3.81, "transverse_sound_speed_km_per_s": 2.1, "mean_sound_speed_km_per_s": 2.34, "debye_temperature_K": 272, "minimum_lattice_thermal_conductivity_W_per_m_K": 0.68}, "ground_state": {"method": "r²SCAN", "program": "dft", "energy_above_hull_meV_per_atom": 0, "magnetic_order": "none"}, "run_times": {"this_property": ["r²SCAN relaxation in a fixed cell for the elastic constants, 13 runs (18 atoms, 72 k-points): from 14 s (1 step) to 32 s (5 steps) on 16 vCPUs (AMD EPYC), summing to 4.6 min."]}}